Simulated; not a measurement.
{"property": "core-level binding energies and their shifts (XPS)", "surface": "bare Ge(100), with buckled dimers (p(2×2))", "species": "What this step leaves on the surface.", "step": "Dissociative adsorption, on bare Ge(100), with buckled dimers (p(2×2)): H₂ dissociates at a bond to H", "equation": "H₂ → H* + H*", "notation": "A star marks what is bound to the surface.", "molecules": ["H₂, hydrogen"], "structure_from": "r²SCAN+rVV10 in our DFT code relaxed it, after a search with a learned potential. In that functional the step's energy is -1.25 eV, where a negative one is downhill. That doesn't show that the step occurs, and the product may have lower forms.", "series": ["Core levels after a step on several surfaces: H₂ dissociates at a bond to H, changing the surface", "Core levels after a step on bare Ge(100), with buckled dimers (p(2×2)): HY dissociates at a bond to H, changing the molecule HY"], "slab": "The slab was cut from the bulk crystal, with 7 atomic layers and an H-capped back. The lowest 2 layers and their H are held. Here its cell has 56 Ge and 18 H in all, on 1.28 nm², which makes 0.78 of the added species per nm². The p(2×2) buckling stands in for the real face's closely related c(4×2).", "definition": "A binding energy is the energy that takes one electron out of that atom's core shell, with the other electrons relaxed and the nuclei held, as in the main line of an X-ray photoelectron spectrum (XPS). It counts from the clean face's vacuum level, with the substrate's own lines held where they are on the clean face, as spectra are aligned in practice. A measured spectrum counts from the sample's Fermi level, and so lies several eV lower, so it's the distances between the lines here, the substrate's included, that compare with one. A shift is this line less the other, so that a positive one is a higher binding energy. Its initial-state part is the change in the depth of the shell's Kohn–Sham level without a hole, and its final-state part is the rest, which is negative where the hole is better screened. Satellites, multiplets and vibrations are left out.", "method": "Plane-wave PAW DFT in VASP 6.6.1, in r²SCAN, HSE06 and PBEsol, all on that one structure, with a cutoff of 450 eV, real-space projectors, Gaussian smearing of 0.05 eV, a shifted 2×2 mesh, and the Coulomb kernel cut off across the vacuum. The PAW files are Ge_d and H. Each energy is the difference of two self-consistent total energies, with and without the hole (ΔSCF). The hole is spherical and has no spin, and the rest of the core is frozen. The runs have no spin. The electron leaves the slab. Our own classical correction turns the thin slab, with a hole in every cell, into a thick solid with one hole. It treats the hole as a charge in a layered dielectric (after Komsa and Pasquarello, Phys. Rev. Lett. 110, 095505, 2013), whose permittivity is the slab's own answer to a field in r²SCAN. With a hole the bands' fillings are held, with few or no empty bands, so VASP's warnings of too few bands and of their order are expected. The energy is minimised until a step gains under 3 meV, or for at most 16 steps (twice, if those still gain over 30), in PBEsol from the ground state's orbitals, and then in each other functional from the last one's. That aims at the state which grows out of the ground state, though where the hole pulls an empty level down, electrons can drift into it. Ge's 3d shell is in the valence, so a hole in its 3p shell stands in for one in 3d. HSE06 took one point of that mesh, plus r²SCAN's change from there to the whole mesh. Charges are Bader's, from critic2, and count the hole's own. They're only a rough guide to a shift, since a hole makes its atom's basin swell, and the border between two atoms of one element moves easily. So a species' gain of Bader electrons overstates what the hole draws from the slab, most of all where its atom is bonded to the surface. A bond here is a distance within about 0.4 Å of the sum of two covalent radii.", "scale": "The calculation gives only differences, so each functional is made to match one measured line of each element, which no shift depends on: Ge 3d5/2 at 36.85 eV in GeH4 gas (our estimate from the unresolved doublet's 36.9 eV in Perry and Jolly, 1973, on a later calibration).", "known_errors": "Our lab check was on bare and ended faces of Si, Ge, diamond and SiC, small organic molecules on Si and Ge, and bare III–V faces. r²SCAN missed 31 measured shifts between two lines of one element in one sample by 0.12 eV on average, or 25% of their mean size (HSE06 by 0.12 eV and PBEsol by 0.14 eV), and by 0.6 at most, and had the right sign in 24 of the 25 of 0.2 eV or more. It missed 6 distances between lines of unlike elements by 0.17 eV on average, or 0.06% (HSE06 by 0.16 eV and PBEsol by 0.24 eV), and by 0.3 at most. In a change of those from one species or surface to another it missed by 0.23 eV, or 25% of the changes' mean size. That met our own marks. On the molecules by which we chose the PAW files, r²SCAN's shifts differed on average from those of all-electron PySCF, whose whole core relaxes, by 0.04 eV for Ge (1%; 5 molecules; 0.10 eV in the final-state part alone). In tests on a few insulators and semiconductors, a line moved by 0.03 eV on average and 0.16 at most with the holes twice as far apart, at the same coverage (21 holes, in PBEsol); by 0.03 eV on average and 0.10 at most with a thicker slab (9 holes, in PBEsol); by 0.01 eV on average and 0.08 at most with a finer k-mesh (15 holes, in PBEsol); by 0.03 eV on average and 0.13 at most with a cutoff of 600 eV and exact projectors (9 holes, in r²SCAN). No shift of a surface species from a free molecule was checked against measurements, and such a one also has the error of the face's vacuum level. The lines are for this coverage, and include the field of the species in the other cells. In three PBEsol tests outside metals, a quarter of the coverage moved a line by 0.14 to 0.37 eV, or 14 to 27% of the species' change to the vacuum level. A line also depends on its structure: bonds 0.02 Å shorter moved one molecule's Hf 4f by 0.22 eV.", "substrate": {"about": "Its own lines are of a hole on one atom near the clean slab's middle, which is only 4 Å under its outermost atoms, moved by their initial-state shifts to the mean of that element's atoms there.", "binding_energy_eV": {"Ge 3d5/2": {"r²SCAN": 33.8, "HSE06": 33.82, "PBEsol": 33.82}}, "standard_deviation_of_those_atoms'_levels_in_r²SCAN_eV": {"Ge": 0.07}, "electronic_permittivity_in_the_slab's_middle_in_r²SCAN": 16.2, "change_of_the_vacuum_level_from_the_clean_face's_in_r²SCAN_eV": -0.03}, "lines": [{"line": "Ge 3d5/2", "atom": "Ge1", "which_is": "surface Ge bonded to H and 3 Ge", "atoms_like_it_with_itself": 2, "bond_lengths_ang": {"H": [1.54], "Ge": [2.46, 2.46, 2.49]}, "height_over_the_clean_face's_outermost_heavy_atom_ang": -0.5, "binding_energy_eV": {"r²SCAN": 33.82, "HSE06": 33.84, "PBEsol": 33.83}, "shifts": [{"from": "the substrate's own line", "eV": {"r²SCAN": 0.02, "HSE06": 0.02, "PBEsol": 0.01}, "initial-state_part_in_r²SCAN_eV": -0.19, "final-state_part_in_r²SCAN_eV": 0.21}], "in_r²SCAN": {"bader_charge_without_and_with_the_hole_e": [0.29, -0.01], "range_of_the_like_atoms'_initial-state_shifts_from_this_one_eV": [0.0, 0.22], "correction_for_the_hole's_images_already_included_eV": 2.14}}], "agreement_of_the_functionals": {"shifts_whose_sign_they_agree_on": 0, "shifts_whose_sign_they_disagree_on": 0, "other_shifts_within_0.1_eV_of_zero_in_one_or_more": 1, "their_mean_span": "0.01 eV, where the shifts are nearly zero"}, "clean_face's_top_atoms'_binding_energies_in_r²SCAN_eV": ["Ge bonded to 3 Ge, 0.0 Å deep: 33.29", "Ge bonded to 4 Ge, 1.6 Å deep: 33.65", "Ge bonded to 3 Ge, 0.8 Å deep: 33.86"], "structure": {"about": "In Å, with z along the outward normal. The atoms with lines are numbered, and the rest of the species and the slab's nearest atoms follow.", "cell_ang": [[11.313, 0.0, 0.0], [0.0, 11.313, 0.0], [0.0, 0.0, 21.0]], "atoms": ["Ge1 0.00 0.00 0.00", "H -0.32 0.32 1.47", "Ge -1.87 -1.09 -1.17", "Ge 1.08 1.87 -1.17", "Ge 1.77 -1.76 0.03", "H 2.18 -2.18 1.45"]}, "run_times": ["the ground state of a slab in VASP, in PBEsol and then r²SCAN, with its answer to a field (74 atoms): 977 s on 16 vCPUs (AMD EPYC).", "the ground state of a slab in VASP, in PBEsol and then r²SCAN and then HSE06 (74 atoms): 2,410 s on 16 vCPUs (AMD EPYC).", "a core hole of a slab in VASP, in PBEsol and then r²SCAN (74 atoms): 425 s on 16 vCPUs (Intel Xeon).", "a core hole of a slab in VASP, in PBEsol and then r²SCAN and then HSE06 (74 atoms): 1,177 s on 16 vCPUs (Intel Xeon)."]}